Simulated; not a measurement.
{"step": "CH2C(O)CHCC* → CHC(O)CHCC* + H*", "face": "RuAl(110)", "about": "Part of a network of reactions for the thermal atomic layer deposition of RuAl on itself. The slab was cut from the crystal at rev-vdW-DF2's lattice (a = 2.993 Å), and is 6.3 Å thick, with its lowest 50% of atoms held and Al and Ru outermost. In rev-vdW-DF2 its surface energy is 42% above that of the lowest face that was tried, (100), at chemical potentials midway between those of the film's equilibria with its two neighbouring solids. In rev-vdW-DF2's tests of this slab with Cl, CO and an adatom, a finer k-mesh than the energies' moved an energy of adsorption by up to 0.007 eV (0.4%), a wider cell (where the site was the same) by 0.01 eV (0.6%), and more held layers by 0.05 eV (2.7%), where the percentages are of those energies' mean size. The clean slab has no moment in rev-vdW-DF2, but r²SCAN+rVV10 has a magnetic state that is 1 meV an atom lower, which isn't used.", "method": "Plane-wave PAW DFT in our DFT code. rev-vdW-DF2 made the structures and vibrations, from starts that learned potentials proposed, and r²SCAN+rVV10, optB88-vdW and RPBE are single points on those structures. optB88-vdW is close kin to rev-vdW-DF2, so their agreement shows little, and RPBE has no dispersion, so it binds large fragments too weakly. A star marks what is adsorbed. Each fragment is alone in its cell on a clean face, where a film that grows is crowded and rough. Energies are electronic, with no zero-point energy unless they say so. The slab is Al32Ru32, with its lowest 32 atoms held, in a cell of 1.01 nm² by 22.5 Å, with a dipole correction. Its k-mesh is 2×2 shifted for structures and 3×3 for energies, which are extrapolated from a Gaussian smearing of 0.2 eV. Each energy had a search for lower electronic states. rev-vdW-DF2's also tested for a magnet, and the other methods have spin only where it found one. Wavenumbers are with the slab held still, so by the reduced mass the stretch of a bond to one of its atoms is too low, by up to about half where that atom is much the lighter. Reactants and products are each at their lowest found, and apart, from runs that aren't among those timed here. Atoms count as bonded within 1.22 times the sum of their covalent radii plus 0.1 Å, and hollows of different stacking aren't told apart.", "search": "The learned potential PET-MAD began 18 scans and 40 guesses with the bonds half made, and refined the lowest, which it also tried at 24 other places. Another learned potential climbed from 32 copies of the lowest tops. DFT tried 1 of the lowest paths, and a lower one may exist. Moves between sites and conformers are taken to be faster than the step. One calculator jumped between all these structures, which is the likely cause of any warning on its trajectory's energy.", "known_errors": ["Against 15 barriers of small molecules on Ru, Rh, Ir and NiAl, derived from measurements (three are those of functionals that match molecular beams, one of them RPBE), the mean absolute error was 0.41 eV (46% of the mean size) in rev-vdW-DF2, 0.50 (55%) in r²SCAN+rVV10, 0.35 (39%) in optB88-vdW and 0.16 (18%) in RPBE. On average rev-vdW-DF2 put the 7 from the gas 0.56 eV (77%) too low, the 5 splittings on the surface 0.29 eV (31%) too low and the 3 recombinations 0.28 eV (22%) too high. In rev-vdW-DF2, 29 differences between them of over 0.2 eV (0.87 on average) were 58% off, and 86% had the right sign. So rev-vdW-DF2 missed our pass mark (0.2 eV and 25%, with differences under 50% off and 85% right in sign). RPBE met it. Trends between faces are barely tested. No measured case had a halogen, a precursor or a large ligand, or was on Mo or a silicide.", "A random 162 steps were searched again on PET-MAD alone, about three times as hard and from another seed. In rev-vdW-DF2 its top was over 0.1 eV lower (about 14% of a typical barrier) in 24, and that much higher in 11. Only 10 of the lower ones were converged saddles that lead to the products, and those were at most 0.5 eV lower.", "As a test of the program alone, VASP made r²SCAN+rVV10 single points on the same structures for 1099 steps of smaller fragments without spin. Its barriers differed from our DFT code's by a mean 0.004 eV (0.6% of their mean size), and by at most 0.03."], "outcome": "The top is a saddle that was converged on DFT's forces, with a negative curvature along its mode. DFT relaxations from its two sides gave the structures before and after it. Those could stop at 0.05 eV/Å, so either may be a shelf and no true minimum.", "top_above_the_reactants_eV": {"rev-vdW-DF2": 0.76, "r²SCAN+rVV10": 0.69, "optB88-vdW": 0.87, "RPBE": 0.85, "range": "0.18 eV, 23% of their mean size (0.18 eV without RPBE)"}, "reaction_energy_eV": {"rev-vdW-DF2": 0.09, "r²SCAN+rVV10": -0.06, "optB88-vdW": 0.2, "RPBE": 0.2, "range": "0.26 eV, 189% of their mean size (0.26 eV without RPBE)", "signs": "differ"}, "rates": {"about": "By transition-state theory, at kT/h over the highest in free energy of the top and the two sides, with no tunnelling, diffusion or count of equivalent paths. Where two fragments meet, a constant is per site, and is to be multiplied by both coverages. The adsorbate's atoms vibrate harmonically on a rigid slab, with imaginary modes and those under 50 cm⁻¹ raised to that, which understates the entropy of what is loosely bound.", "°C": [200, 300, 400], "forward": {"rev-vdW-DF2_zero_point_change_to_the_top_eV": -0.16, "rev-vdW-DF2_prefactor_over_the_top_at_300_°C_per_s": "5.0e+12", "log10_rate_constant_per_s": {"rev-vdW-DF2": [6.3, 7.4, 8.3], "r²SCAN+rVV10": [7.0, 8.1, 8.8], "optB88-vdW": [5.1, 6.5, 7.5], "RPBE": [5.3, 6.7, 7.6], "range": [1.9, 1.6, 1.3], "range_without_RPBE": [1.9, 1.6, 1.3]}}, "backward": {"rev-vdW-DF2_zero_point_change_to_the_top_eV": 0.01, "rev-vdW-DF2_prefactor_over_the_top_at_300_°C_per_s": "8.6e+12", "log10_rate_constant_per_s": {"rev-vdW-DF2": [5.8, 7.1, 8.0], "r²SCAN+rVV10": [4.9, 6.4, 7.4], "optB88-vdW": [5.7, 7.0, 7.9], "RPBE": [6.0, 7.2, 8.1], "range": [1.1, 0.8, 0.7], "range_without_RPBE": [0.9, 0.7, 0.6]}}}, "in_rev-vdW-DF2": {"apart": {"CH2C(O)CHCC*": "C to 1 Al and 2 Ru; C to 1 Al and 1 Ru (×2); C to 1 Ru (×2); O to 1 Al and 1 Ru", "CHC(O)CHCC*": "C to 1 Al and 2 Ru (×2); C to 1 Al and 1 Ru (×2); C to 1 Ru; O to 1 Al and 1 Ru", "H*": "H to 2 Ru"}, "along_the_path": {"before": {"eV_against_the_top_on_the_structures_mesh": -0.74, "parting_C6–H8_Å": 1.09, "bonded": "C to 1 Al and 2 Ru; C to 1 Al and 1 Ru (×2); C to 1 Ru (×2); O to 1 Al and 1 Ru"}, "top": {"eV_against_the_top_on_the_structures_mesh": 0.0, "parting_C6–H8_Å": 1.52, "bonded": "C to 1 Al and 2 Ru (×2); C to 1 Al and 1 Ru (×2); C to 1 Ru; H to 1 Ru; O to 1 Al and 1 Ru"}, "after": {"eV_against_the_top_on_the_structures_mesh": -0.76, "parting_C6–H8_Å": 3.09, "bonded": "C to 1 Al and 2 Ru (×2); C to 1 Al and 1 Ru (×2); C to 1 Ru; H to 2 Ru; O to 1 Al and 1 Ru"}}, "at_the_top": {"bonds_to_the_slab_Å": {"C1–Ru(s)": [1.96, 2.1], "C1–Al(s)": [2.16], "C2–Ru(s)": [2.16], "C2–Al(s)": [2.24], "C3–Ru(s)": [2.38], "C5–Ru(s)": [2.19], "C5–Al(s)": [2.51], "C6–Ru(s)": [2.17, 2.18], "C6–Al(s)": [2.4], "H8–Ru(s)": [1.69], "O9–Al(s)": [1.84], "O9–Ru(s)": [2.3]}, "own_bonds_Å": {"C1–C2": 1.35, "C2–C3": 1.46, "C3–H4": 1.09, "C3–C5": 1.44, "C5–C6": 1.45, "C6–H7": 1.09, "C5–O9": 1.38}, "bader_charge_e": -2.27, "bader_charges_e": {"C1": -0.64, "C2": -0.44, "C3": -0.09, "H4": 0.08, "C5": 0.43, "C6": -0.44, "H7": 0.08, "H8": -0.03, "O9": -1.23}, "work_function_eV": {"clean": 4.91, "with_it": 4.63}, "d_band_centre_of_the_bonded_atoms_when_clean_eV": -0.83, "largest_move_of_a_slab_atom_Å": 0.26, "wavenumbers_cm-1": "896i 201 230 279 311 367 385 420 460 485 504 548 571 651 697 766 824 858 961 1064 1154 1206 1358 1452 1759 3028 3052", "structure_Å": "C1 0.00 0.00 1.33; C2 0.03 1.32 1.61; C3 -0.93 2.34 2.04; H4 -1.76 2.03 2.68; C5 -0.64 3.73 1.85; C6 -1.56 4.84 1.69; H7 -2.32 5.12 2.44; H8 -0.79 6.15 1.73; O9 0.65 4.11 1.50; Al(s) -1.29 0.90 -0.15; Ru(s) -0.27 -1.52 0.12; Ru(s) 1.48 0.83 0.09; Ru(s) -1.97 3.36 0.16; Al(s) 0.86 3.22 -0.10; Al(s) -2.89 5.80 -0.07; Ru(s) -0.30 5.73 0.17"}}, "run_times": ["a search for a fragment's poses with the learned potential PET-MAD (73 atoms): 383 s on 16 vCPUs (Intel Xeon).", "a search for a step's saddles with the learned potential PET-MAD (73 atoms): 263 s on 16 vCPUs (Intel Xeon).", "rev-vdW-DF2 search for a saddle and its ends in our DFT code, with the learned potential PET-MAD choosing the steps (73 atoms): 325 s on 16 vCPUs (AMD EPYC).", "rev-vdW-DF2 relaxation of a slab in our DFT code (64 atoms): 22 s on 16 vCPUs (AMD EPYC).", "rev-vdW-DF2 single point on a slab in our DFT code, with a search for lower electronic states, 3 runs (64 to 73 atoms): 40 to 566 s each on 16 vCPUs (AMD EPYC, Intel Xeon).", "r²SCAN+rVV10 single point on a slab in our DFT code, with a search for lower electronic states, 2 runs (64 to 73 atoms): 60 to 183 s each on 16 vCPUs (AMD EPYC, Intel Xeon).", "optB88-vdW single point on a slab in our DFT code, with a search for lower electronic states, 2 runs (64 to 73 atoms): 37 to 61 s each on 16 vCPUs (AMD EPYC, Intel Xeon).", "RPBE single point on a slab in our DFT code, with a search for lower electronic states, 2 runs (64 to 73 atoms): 22 to 41 s each on 16 vCPUs (Intel Xeon).", "searches for saddles and their ends with a learned potential, and not DFT (73 atoms): 21 s on one shared H100.", "rev-vdW-DF2 force constants of an adsorbate by finite differences in our DFT code, 2 runs (73 atoms): 233 to 312 s each on 16 vCPUs (AMD EPYC)."]}